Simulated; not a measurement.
{"formula": "Li3Mg2PaSe6", "space_group": "C2/m", "property": "relaxed structure and formation energy", "method": {"name": "r²SCAN", "program": "dft", "known_error": "On compounds of Pa to Cm in our tests, with or without rVV10, it missed over 50 measured formation enthalpies by 0.07 to 0.08 eV per atom and 147 volumes by 2.2% on average. Its competing phases and elements may have used any of our builds. Put on one zero, their energies agreed within 0.13 meV per atom in nine of ten, but about one magnetic run in fifty ended in another state."}, "notes": ["A learned potential took the relaxation's first steps, and DFT finished it. No distortion of lower symmetry was looked for, except any that an order of spins or orbitals brings, so the crystal may be unstable against one.", "The values with spin–orbit coupling rest on a further run, with no atom moved. All the others leave it out. With Pa to Cm we haven't tested the coupling's effect on the formation energy against measurement, and it can differ much between functionals and between programs.", "The hull is built from a list of measured and predicted phases of these elements, in the same method. Most of those were relaxed by a learned potential and then loosely by DFT, which in a few left the potential's cell as it was.", "In our tests the cohesive energies of Th to Cm missed by up to 1 eV per atom.", "A label such as Li1 counts that element's sites, in the structure's order.", "The formation energy is relative to bcc Li, hcp Mg, tetragonal Pa and trigonal Se.", "Our list of phases has no other structure of this formula, so none was compared.", "Few compounds of Pa have been made, so a missing competing phase is likelier than usual.", "Protactinium has no stable isotope, so this crystal is radioactive.", "The gap in r²SCAN is typically 20 to 30% too narrow, by our tests.", "With spin–orbit coupling a gap in r²SCAN is usually too narrow, so it needn't be nearer the real one than the gap without."], "structure": {"cell": {"a": 6.782, "b": 11.745, "c": 6.838, "beta": 109.27}, "sites": [["Li", "2a", 0, 0, 0], ["Li", "4g", 0, 0.3351, 0], ["Mg", "4h", 0, 0.1669, 0.5], ["Pa", "2d", 0, 0.5, 0.5], ["Se", "4i", 0.2457, 0, 0.7445], ["Se", "8j", 0.2494, 0.3322, 0.746]], "relaxed_in": "r²SCAN", "before_relaxation": {"source": "a calculated one from the Alexandria database", "space_group": "C2/m", "cell": {"a": 6.802, "b": 11.776, "c": 6.865, "beta": 109.29}, "sites": [["Li", "2a", 0, 0, 0], ["Li", "4g", 0, 0.3356, 0], ["Mg", "4h", 0, 0.1668, 0.5], ["Pa", "2d", 0, 0.5, 0.5], ["Se", "4i", 0.2464, 0, 0.7459], ["Se", "8j", 0.2499, 0.3323, 0.7476]]}}, "values": {"formation_energy_eV_per_atom": -1.519, "energy_above_hull_meV_per_atom": 0, "cohesive_energy_eV_per_atom": 3.99, "band_gap_eV": 1.8, "gap_is_direct": false, "least_direct_gap_eV": 1.83, "density_g_per_cm3": 5.0, "volume_Å3_per_atom": 21.42, "magnetic_order": "none", "formation_energy_with_spin_orbit_eV_per_atom": -1.525, "band_gap_with_spin_orbit_eV": 1.68, "least_direct_gap_with_spin_orbit_eV": 1.69, "dimensions_of_bonding": 3, "is_polar": false, "nearest_neighbours_Å": {"Mg–Se": 2.75, "Pa–Se": 2.77, "Li–Se": 2.78}, "neighbours": {"Li1": "6 Se (2 at 2.78 and 4 at 2.80 Å) [LiSe₆ octahedron]", "Li2": "6 Se (2 at 2.79 and 4 at 2.80 Å) [LiSe₆ octahedron]", "Mg": "6 Se (4 at 2.75 and 2 at 2.76 Å) [MgSe₆ octahedron]", "Pa": "6 Se at 2.77 Å [PaSe₆ octahedron]", "Se1": "2 Mg at 2.75 Å, 1 Pa at 2.77 Å and 3 Li (1 at 2.78 and 2 at 2.79 Å)", "Se2": "2 Mg at 2.75 and 2.76 Å, 1 Pa at 2.77 Å and 3 Li at 2.80 Å"}, "shortest_distances_of_other_pairs_Å": {"Li–Li": 3.87, "Mg–Pa": 3.91, "Mg–Mg": 3.91, "Li–Pa": 3.93, "Li–Mg": 3.94}, "lowest_mixture_of_other_formulas": [{"formula": "Li3PaSe4", "space_group": "P2/c", "share_of_atoms": 0.667, "formation_energy_eV_per_atom": -1.523, "structure_is_from": "Alexandria"}, {"formula": "MgSe", "space_group": "P6_3mc", "share_of_atoms": 0.333, "formation_energy_eV_per_atom": -1.473, "structure_is_from": "the Materials Project"}], "energy_above_that_mixture_meV_per_atom": -13}, "notes_on_the_results": {"notes": ["Through its 6 Se, each Li shares edges with 6 Li, 4 Mg and 2 Pa, and corners with 4 Mg and 2 Pa. Through its 6 Se, Mg shares edges with 6 Li, 3 Mg and 3 Pa, and corners with 6 Li. Through its 6 Se, Pa shares edges with 6 Li and 6 Mg, and corners with 6 Li.", "The MgSe in the mixture lies 11 meV per atom below a measured form, which is in space group Fm-3m (COD 9008673).", "No moments survive from a start with parallel spins.", "The band gap is indirect, from the zone-boundary point k = (0, 1, 0) to the zone-boundary point k = (0, 1, 0.5). The least direct gap lies at the zone-boundary point k = (0, 1, 0). Here k is in the reciprocal axes of the conventional cell."]}, "run_times": {"relaxation_and_ground_state": ["The learned potential PET-MAD, first guess at the structure, which DFT may not use (12 atoms): 14 s on 4 vCPUs (AMD EPYC).", "r²SCAN single point, 3 runs (12 atoms): from 9 s (3×3×3 k-mesh) to 28 s (180 k-points) on 4 vCPUs (Intel Xeon), summing to 53 s.", "r²SCAN relaxation (12 atoms, 32 k-points, 5 steps): 16 s on 4 vCPUs (Intel Xeon).", "r²SCAN single point with band energies (12 atoms, 32 k-points, bands at 69 k-points): 9 s on 16 vCPUs (Intel Xeon).", "r²SCAN single point with band energies, 4 runs (12 atoms, 32 k-points): from 15 s (bands at 20 k-points) to 20 s (bands at 38 k-points) on 4 vCPUs (Intel Xeon), summing to 67 s.", "r²SCAN+SOC single point with band energies, 2 runs (12 atoms, 3×3×3 k-mesh): 11 s (bands at 11 k-points) and 16 s (with a search for the band edges over many further k-points) on 16 vCPUs (Intel Xeon).", "Together these used 20 vCPU-minutes."]}}